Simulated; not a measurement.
{"formula": "Ti2Nb2In", "space_group": "C2/m", "property": "optical response and colour of a metal", "method": {"name": "r²SCAN", "program": "dft", "known_error": "In our tests on 21 metals, its reflectance near 633 nm missed the measured one by 4 percentage points in the median, but by 19 to 28 in copper, TiN and AuAl₂, and in an earlier test by 38 in VN."}, "notes": ["The spectrum is that of independent particles, without local fields or spin–orbit coupling. The free electrons' damping isn't calculated, but taken as 0.1 eV. The transitions between bands are smeared by 0.1 eV, and their lifetimes, which would smooth peaks and dips, are left out.", "A reflectance is a flat surface's at normal incidence, and the colour is that of its mirror reflection in daylight. They and ε are means over polarisations. The film is free-standing and has that mean ε, and the sunlight is AM1.5G. The sphere is far smaller than the wavelength, and a value for a range is a mean over photon energy.", "These are the figures of the magnetic order that is given, and can change much with that order. The plasma energy and colour can be far off if the moments are false.", "The lowest plasmon is taken as the first energy at which ε₁ rises through zero with an ε₂ under 2, or under 5 if that zero is sharp. The strongest peak of energy loss can lie far higher. Over 8 eV ε₁ often grazes zero, so the plasmon can be many eV wide, and another zero could have counted. Its energy hasn't been tested against measurement.", "The remaining notes are on the crystal's structure and ground state.", "r²SCAN can give a metal moments that are too large, or that the real one lacks, and can choose the wrong order."], "structure": {"cell": {"a": 13.995, "b": 4.613, "c": 2.887, "beta": 97.05}, "sites": [["Ti", "4i", 0.3963, 0, 0.5369], ["Nb", "4i", 0.2066, 0, 0.8351], ["In", "2a", 0, 0, 0]], "relaxed_in": "r²SCAN", "starting_structure": "a calculated one from the Alexandria database"}, "values": {"unscreened_plasma_energy_of_free_electrons_eV": 2.73, "least_unscreened_plasma_energy_over_polarisations_eV": 2.27, "polarisation_of_plasmon_and_onset": "in the direction in which the crystal conducts best", "lowest_plasmon_eV": 17.52, "interband_onset_eV": null, "reflectance_percent": {"450 nm": 55, "550 nm": 57, "633 nm": 57, "650 nm": 57}, "permittivity_at_633_nm": {"ε1": 2.4, "ε2": 26}, "interband_ε2": {"0.5 eV": 67, "0.75 eV": 49, "1 eV": 45, "1.25 eV": 41, "1.5 eV": 33, "2 eV": 26, "3 eV": 18, "5 eV": 11}, "colour_CIELAB": {"L*": 80, "a*": 0, "b*": 1, "C*": 1}, "sunlight_absorbed_by_an_opaque_piece_percent": 40, "daylight_through_a_10_nm_film_percent": 17, "width_of_hyperbolic_range_eV": 0.0, "absorption_of_a_small_sphere_in_water_um2_per_um3": {"400 to 700 nm": 12, "700 to 1350 nm": 3.8}, "mean_interband_ε2_from_800_to_2500_nm": 45}, "ground_state": {"method": "r²SCAN", "program": "dft", "energy_above_hull_meV_per_atom": 66, "magnetic_order": "ferromagnetic"}, "notes_on_the_results": {"notes": ["The free electrons' plasma energy is 2.73 eV (3.1 at 5° from c, 2.8 along b and 2.3 nearly perpendicular to the bc plane). The plasmon is given for light polarised in the direction in which the crystal conducts best. That polarisation's ε₁ first rises through zero at 0.75 eV, but with an ε₂ of 52 that is too damped to count as a plasmon. The lowest zero that is sharp, or has little loss, is the plasmon at 17.52 eV.", "For light polarised in the direction in which the crystal conducts best, the ε₂ of the transitions between bands is already over 1 at 0.3 eV, the lowest energy that is looked at, so no onset is given. A clear window, in which it stays under 1 just above the plasmon, is looked for only where the plasmon lies under 5 eV.", "The absorption of a small sphere of it in water has no strong, clear peak between 0.5 and 5 eV, but rises to 49 μm² per μm³ by 5 eV. The sphere's plasmon needs ε₁ near −3.5 and a small ε₂.", "From 1.19 eV to 1.91 eV, ε₁ is negative for one polarisation and positive for another, and that is the widest of several such stretches. But to count as hyperbolic it has to be larger in size than ε₂ in both, and no such range is 0.05 eV wide. Within that stretch it comes nearest at 1.56 eV, where ε is −2.6 + 31i at 29° from c and 7.7 + 33i at 36° from a."]}, "run_times": {"this_property": ["r²SCAN single point with independent-particle optics (5 atoms, 1,152 k-points, 82 bands, k·p interpolation between the k-points, spin-polarised): 95 s on 16 vCPUs (Intel Xeon)."]}}